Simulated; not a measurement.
{"formula": "CrTi3(PO4)6", "space_group": "R3", "property": "orbital make-up of the electronic states", "method": {"name": "r²SCAN, with Löwdin's projections of the states", "program": "our DFT code", "known_error": "In our tests on 61 crystals, our DFT code and VASP agreed within 0.05 eV on a centre and 1 point on a share nine times in ten, but another choice of orbitals often changes a share by 10 to 60% of itself, and typically moves a centre by 0.1 eV, or by 0.3 for an early metal's d and 0.7 for a metal's p."}, "notes": ["Our DFT code projects the states on free atoms' orbitals, made orthogonal by Löwdin's method, and our own script averages over energy, so counts and shares are approximate.", "A shell's centre is the mean energy of the middle 80% of its filled states, over all its element's atoms, and its marks are the means around their 10% and 90% points. Its count includes its share of the bonds, so a formally empty shell has one too.", "What a shell has below the lowest energy that is counted, as in the 2s bands of N, O and F, is left out, so its count can be short.", "Energies are from the valence-band top, and states are counted down to −12 eV. A shell may have gaps between its marks, so its centre is a mean and needn't be a level. Weight in a distant band can pull a mark far out, and the centre too.", "The shares of the highest filled and the lowest empty state are means over any states that are degenerate with them. Those within 0.3 eV can differ, since a flatter band nearby can outweigh that state.", "The rest of the states lies in shells that aren't named, such as most elements' outer s, or in no orbital, as between the atoms. Most metals' empty p shells aren't projected on, so their neighbours' counts and shares take in part of that weight."], "values": {"filled_shells": {"Cr 3d": {"electrons_per_atom": 4.0, "centre_eV": -4.55, "lower_mark_eV": -8.2, "upper_mark_eV": -1.4}, "Ti 3d": {"electrons_per_atom": 1.9, "centre_eV": -3.91, "lower_mark_eV": -7.0, "upper_mark_eV": -1.3}, "P 3p": {"electrons_per_atom": 1.0, "centre_eV": -5.13, "lower_mark_eV": -6.6, "upper_mark_eV": -2.2}, "O 2p": {"electrons_per_atom": 4.9, "centre_eV": -2.94, "lower_mark_eV": -6.6, "upper_mark_eV": -0.5}}, "shares_within_0.3_eV_of_the_valence_band_top_percent": {"O 2p": 97, "Ti 3d": 1, "the rest": 1}, "shares_within_0.3_eV_of_the_conduction_band_bottom_percent": {"Cr 3d": 52, "O 2p": 42, "P 3p": 1, "Ti 3d": 1, "the rest": 4}, "shares_of_the_highest_filled_state_percent": {"O 2p": 98, "the rest": 1}, "shares_of_the_lowest_empty_state_percent": {"Cr 3d": 55, "O 2p": 38, "Ti 3d": 2, "P 3p": 2, "the rest": 4}}, "structure": {"cell": {"a": 8.424, "c": 21.618}, "sites": [["Cr", "3a", 0, 0, -0.0013], ["Ti", "3a", 0, 0, 0.2172], ["Ti", "3a", 0, 0, 0.4985], ["Ti", "3a", 0, 0, 0.7212], ["P", "9b", 0.0016, 0.2806, 0.1087], ["P", "9b", 0.0096, 0.7247, 0.6086], ["O", "9b", 0.0458, 0.8344, 0.2654], ["O", "9b", 0.0094, 0.183, 0.0486], ["O", "9b", -0.0039, 0.1869, 0.7684], ["O", "9b", 0.0659, 0.8527, 0.5533], ["O", "9b", 0.1465, 0.6664, 0.3346], ["O", "9b", 0.1816, 0.463, 0.8301], ["O", "9b", 0.1905, 0.4507, 0.1168], ["O", "9b", 0.1651, 0.6752, 0.6178]], "relaxed_in": "r²SCAN", "starting_structure": "a calculated one from the Materials Project"}, "ground_state": {"method": "r²SCAN", "program": "our DFT code", "energy_above_hull_meV_per_atom": 63, "magnetic_order": "none"}, "notes_on_the_results": {"notes": ["The remaining notes are on the crystal's structure and ground state.", "At its size, the gap in r²SCAN is typically 20 to 40% too narrow, by our tests, and can be under half the real one."]}, "run_times": {"this_property": ["Our DFT code, r²SCAN single point with density of states (34 atoms, 5×5×5 k-mesh, 8×8×8 k-mesh for the density of states): 94 s on 16 vCPUs (AMD EPYC)."]}}